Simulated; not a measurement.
{"formula": "KIn3I8", "space_group": "C2/m", "property": "orbital make-up of the electronic states", "method": {"name": "r²SCAN+rVV10, with Löwdin's projections of the states", "program": "our DFT code", "known_error": "In our tests on 61 crystals, our DFT code and VASP agreed within 0.05 eV on a centre and 1 point on a share nine times in ten, but another choice of orbitals often changes a share by 10 to 60% of itself, and typically moves a centre by 0.1 eV, or by 0.3 for an early metal's d and 0.7 for a metal's p."}, "notes": ["Our DFT code projects the states on free atoms' orbitals, made orthogonal by Löwdin's method, and our own script averages over energy, so counts and shares are approximate.", "A shell's centre is the mean energy of the middle 80% of its filled states, over all its element's atoms, and its marks are the means around their 10% and 90% points. Its count includes its share of the bonds, so a formally empty shell has one too.", "Energies are from the valence-band top, and states are counted down to −17 eV. A shell may have gaps between its marks, so its centre is a mean and needn't be a level. Weight in a distant band can pull a mark far out, and the centre too.", "The shares of the highest filled and the lowest empty state are means over any states that are degenerate with them. Those within 0.3 eV can differ, since a flatter band nearby can outweigh that state.", "The rest of the states lies in shells that aren't named, such as most elements' outer s, or in no orbital, as between the atoms. Most metals' empty p shells aren't projected on, so their neighbours' counts and shares take in part of that weight.", "These states are calculated without spin–orbit coupling, which would split I 5p and In 5p.", "The remaining notes are on the crystal's structure and ground state.", "The gap of a halide in r²SCAN+rVV10 is typically 25 to 35% too narrow, by our tests."], "caution": "The crystal's structure or ground state is in some doubt; see the notes after the results.", "structure": {"cell": {"a": 11.475, "b": 8.562, "c": 11.318, "beta": 89.6}, "sites": [["K", "2a", 0, 0, 0], ["In", "2c", 0, 0, 0.5], ["In", "4i", 0.4177, 0, 0.2523], ["I", "4i", 0.3013, 0, 0.4627], ["I", "4i", 0.3081, 0, 0.0394], ["I", "8j", 0.0565, 0.238, 0.2522]], "relaxed_in": "r²SCAN+rVV10", "starting_structure": "a calculated one from the Alexandria database"}, "values": {"filled_shells": {"K 3p": {"electrons_per_atom": 6.0, "centre_eV": -13.4, "lower_mark_eV": -13.4, "upper_mark_eV": -13.4}, "In 5s": {"electrons_per_atom": 1.4, "centre_eV": -4.2, "lower_mark_eV": -9.2, "upper_mark_eV": -0.3}, "In 5p": {"electrons_per_atom": 1.4, "centre_eV": null, "lower_mark_eV": null, "upper_mark_eV": -1.6}, "I 5p": {"electrons_per_atom": 5.3, "centre_eV": -1.66, "lower_mark_eV": -3.5, "upper_mark_eV": -0.7}}, "shares_within_0.3_eV_of_the_valence_band_top_percent": {"I 5p": 68, "In 5s": 29, "In 5p": 1, "the rest": 1}, "shares_within_0.3_eV_of_the_conduction_band_bottom_percent": {"I 5p": 43, "In 5s": 40, "In 5p": 7, "the rest": 9}, "shares_of_the_highest_filled_state_percent": {"I 5p": 72, "In 5s": 25, "In 5p": 1, "the rest": 1}, "shares_of_the_lowest_empty_state_percent": {"In 5s": 41, "I 5p": 40, "In 5p": 10, "the rest": 10}}, "ground_state": {"method": "r²SCAN+rVV10", "program": "our DFT code", "energy_above_hull_meV_per_atom": 48, "magnetic_order": "none"}, "notes_on_the_results": {"notes": ["Part of In 5p lies far down, among the s bands, which pull its lower mark down to −11.9 eV, and can pull its centre too, which comes out at −4.71 eV, so neither is given as a value.", "The highest energy at which K 3p holds most of the states is −13.35 eV, and the next band begins 0.75 eV above that.", "The remaining notes are on the crystal's structure and ground state.", "The crystal's relaxation moved far from the starting structure."]}, "run_times": {"this_property": ["Our DFT code, r²SCAN+rVV10 single point with density of states (12 atoms, 48 k-points, 320-point k-mesh for the density of states): 87 s on 16 vCPUs (Intel Xeon)."]}}